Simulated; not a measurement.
{"formula": "HfNCl", "space_group": "R-3m", "property": "Bader charges", "method": {"name": "r²SCAN+rVV10, with Bader's analysis of the density", "program": "our DFT code", "known_error": "In our tests on over 100 crystals, our DFT code's and VASP's mean charges of an element differed by 0.01 e in the median, and by about 0.3 e at most, in perchlorates, where our DFT code's match a calculation with all the electrons."}, "notes": ["A Bader charge is not an oxidation state: in a salt it's usually smaller, and in an alloy it also counts how the atoms share the space.", "Our own script averages the atoms' charges, and gives any maximum of the density on a bond between two like atoms of a non-metal or metalloid to those atoms.", "The values leave out spin–orbit coupling.", "The remaining notes are on the crystal's structure and ground state.", "The gap in r²SCAN+rVV10 is typically 20 to 30% too narrow, by our tests."], "values": {"mean_charges_e": {"Hf": 2.44, "N": -1.73, "Cl": -0.71}, "mean_basin_volumes_Å3": {"Hf": 10.9, "N": 12.8, "Cl": 27.0}}, "structure": {"cell": {"a": 3.565, "c": 27.67}, "sites": [["Hf", "6c", 0, 0, 0.1196], ["N", "6c", 0, 0, 0.1976], ["Cl", "6c", 0, 0, 0.3878]], "relaxed_in": "r²SCAN+rVV10", "starting_structure": "a calculated one from the Materials Project"}, "ground_state": {"method": "r²SCAN+rVV10", "program": "our DFT code", "energy_above_hull_meV_per_atom": 0, "magnetic_order": "none"}, "run_times": {"this_property": ["Our DFT code, r²SCAN+rVV10 single point with Bader charges (6 atoms, 432 k-points): 11 s on 4 vCPUs (AMD EPYC)."]}}